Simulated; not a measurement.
{"formula": "Ba2Ca(BO3)2", "space_group": "C2/m", "property": "band gap under pressure", "method": {"name": "r²SCAN, from cells of slightly less and more volume with the shape and atoms relaxed, at 0 K", "program": "dft", "known_error": "In our tests of r²SCAN on nine mostly stiff crystals without moments, the gap's dE/d ln V was on average 1.0 eV from the measured one and its dE/dP 7 meV per GPa, though a soft crystal's error per GPa can be many times that."}, "notes": ["The remaining notes are on the crystal's structure and ground state.", "The gap in r²SCAN is typically 20 to 30% too narrow, by our tests."], "structure": {"cell": {"a": 9.675, "b": 5.446, "c": 6.642, "beta": 119.55}, "sites": [["Ba", "4i", 0.2115, 0, 0.6846], ["Ca", "2a", 0, 0, 0], ["B", "4i", 0.4372, 0, 0.2449], ["O", "4i", 0.2772, 0, 0.1759], ["O", "8j", 0.0176, 0.2805, 0.2733]], "relaxed_in": "r²SCAN", "starting_structure": "a measured one from the Crystallography Open Database"}, "values": {"gap_slope_with_pressure_meV_per_GPa": 45.9, "gap_slope_with_log_volume_eV": -3.64, "least_direct_gap_slope_with_log_volume_eV": -3.64, "hydrostatic_bulk_modulus_GPa": 79.2}, "ground_state": {"method": "r²SCAN", "program": "dft", "energy_above_hull_meV_per_atom": 0, "band_gap_eV": 4.81, "magnetic_order": "none"}, "notes_on_the_results": {"notes": ["With 2% less and more volume (steps of 0.02 in ln V), and the shape and atoms relaxed, the pressure changes by +1.67 and −1.50 GPa, which is a bulk modulus of 79.2 GPa. Each 1% of volume changes a by 0.19%, b by 0.17% and c by 0.59%, and the angles too.", "The r²SCAN gap changes by +71 meV when squeezed and by −74 meV when stretched, so dE/d ln V is −3.64 eV and dE/dP is 45.9 meV per GPa.", "The gap stays direct, so the least direct gap has nearly the same slope."]}, "run_times": {"this_property": ["r²SCAN relaxation in a fixed cell, 7 runs (11 atoms, 288 k-points): from 6 s (1 step) to 42 s (5 steps) on 16 vCPUs (AMD EPYC), summing to 2.6 min.", "r²SCAN single point with band energies, 3 runs (11 atoms, 60 k-points, bands at 64 k-points): 6 to 7 s each on 4 vCPUs (AMD EPYC), summing to 20 s.", "Together these used 43 vCPU-minutes."]}}